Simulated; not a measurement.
{"formula": "BiBO3", "space_group": "P2_1/c", "property": "point defect", "of": {"defect": "Cl on O's site", "site": ["O", "4e", 0.1651, 0.6229, 0.4663]}, "method": {"name": "HSE06 supercell at one k-point, with the atoms held where r²SCAN left them after a search in PBEsol, and corrected for its size", "program": "VASP 6.6.1, with our DFT code for the band gap and the permittivities, and pydefect 0.10.1 for the correction"}, "notes": ["Only the nearest neighbours are listed, so longer bonds may be left out.", "In such a compound of Bi, HSE06's gap may be too wide as well as too narrow, and the levels' depths err with it.", "The remaining notes are on the crystal's structure and ground state.", "With spin–orbit coupling a gap in r²SCAN is usually too narrow, so it needn't be nearer the real one than the gap without."], "caution": "Some of these results are doubtful; see the notes after them.", "values": {"host_band_gap_eV": 4.43, "stable_charges": null, "transition_levels": [{"charges": "+1/-1", "above_valence_band_eV": null, "below_conduction_band_eV": null}]}, "structure": {"cell": {"a": 6.616, "b": 5.052, "c": 8.321, "beta": 109.25}, "sites": [["Bi", "4e", 0.2414, 0.2395, 0.1237], ["B", "4e", 0.2895, 0.7472, 0.8878], ["O", "4e", 0.1651, 0.6229, 0.4663], ["O", "4e", 0.2614, 0.0223, 0.363], ["O", "4e", 0.4296, 0.615, 0.3281]], "relaxed_in": "r²SCAN", "starting_structure": "a measured one from the Crystallography Open Database"}, "ground_state": {"method": "r²SCAN", "program": "our DFT code", "energy_above_hull_meV_per_atom": 0, "magnetic_order": "none"}, "notes_on_the_results": {"notes": ["Charges from +1 to −1 were calculated, in a supercell of 80 atoms whose images lie 10.1 Å apart. There, at one mean-value k-point, away from Γ, VASP relaxed 13 defect structures with PBEsol, and then, with r²SCAN, the best at each charge that the defect held. A relaxation stops, often at its first step in the second functional, once it is predicted to gain under 4 meV more in the first or 8 meV in the second, and that gain is counted. One that runs out of steps may have up to 50 meV left. The size correction (after Kumagai and Oba) uses a static permittivity of 12 to 24 by axis. Of three sites it is on the one that is lowest at a charge of +1, by 0.09 and 0.12 eV in PBEsol. Its other charges were started only there, and on another site its levels may differ.", "VASP then ran HSE06 on three of the defect's structures and on the perfect cell, with the atoms held. Those are the states that were stable in r²SCAN or might become so, and the hybrid hasn't tested any other charge. The valence-band top is the perfect cell's highest level, moved by r²SCAN's step from its k-point to the true top, and the gap of 4.4 eV is HSE06's by our DFT code. These values leave out spin–orbit coupling, which narrows the ground state's gap by 0.46 eV.", "The study in r²SCAN has these doubts. At a charge of −1, but for the move of the conduction-band bottom to HSE06's, electrons are bound hardly more deeply than in the perfect crystal, if at all, and may lie on the host. So that charge isn't counted. Whether a charge more negative than +1 is stable isn't known, since that turns on an energy that this method can't give. The hybrid ran only on its structures, so a level beside a charge of −1 isn't settled here either.", "As the Fermi level rises through the gap, the defect's charge seems to go from +1 to −1. (+1/−1) isn't settled, and came out 3.51 eV above the valence-band top and 0.92 eV below the conduction-band bottom. It takes more than one electron at once, but there the charge 0 lies 0.01 eV higher, so near that a negative U isn't shown.", "Counting from the valence-band top, the study from r²SCAN's energies, in the same gap, has (+1/−1) at 3.45 eV. Not all of that study's levels are settled.", "At a charge of +1, it has 1 B at 1.86 Å and 1 Bi at 2.74 Å, where O had 1 B at 1.37 Å and 1 Bi at 2.21 Å, and lies 0.3 Å off the site. At a charge of −1, it has 1 B at 1.85 Å, where O had 1 B at 1.37 Å, and lies 0.9 Å off the site, and one O atom has moved 1.2 Å away from the defect's site.", "The remaining notes are on the crystal's structure and ground state.", "Without spin–orbit coupling, a wide gap in r²SCAN of an oxide of Bi is typically within about 10% of the measured edge of absorption."], "on_the_method": {"known_error": "Twenty donors' levels were 0.13 eV from measured ones on average, but the eight deeper than 0.1 eV were 0.3 off and the worst 1.2."}}, "run_times": {"this_property": ["Our DFT code, r²SCAN single point, 2 runs (20 atoms): 7 s (36 k-points) and 19 s (150 k-points) on 4 vCPUs.", "Our DFT code, HSE06 single point with band energies (20 atoms, 24 k-points, bands at 3 k-points): 1.8 min on 16 vCPUs (Intel Xeon).", "Our DFT code, r²SCAN single point with band energies (20 atoms, 72 k-points, bands at 4 k-points): 21 s on 4 vCPUs (AMD EPYC).", "Our DFT code, r²SCAN DFPT Γ-point phonons, permittivity and Born charges with their ground state (20 atoms, 36 k-points, further k-points of its own for the field's response): 41 s on 16 vCPUs (AMD EPYC).", "pydefect, finite-size charge corrections, 14 runs: 1 to 2 s each on 4 vCPUs (AMD EPYC), summing to 24 s.", "Its runs, timed or not, include those on the perfect crystal, and the semilocal search for the defect's structures."]}}